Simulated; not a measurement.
{"material": "amorphous SiO₂/largely crystalline HfO₂ with an oxide layer of 75% Ac and 25% Pm", "family": "dipole layers between amorphous silica and largely crystalline hafnia", "design": {"dopant": "Ac", "codopant": "Pm", "share": 25}, "added_cations_1e14_per_cm2": {"Ac": 5.44, "Pm": 1.81}, "method": "Learned potentials made this structure. NEP89 quenched the two films, and PET-MAD relaxed them, and then, with every mass set to 25 u, melted the middle of the stack at 5000 K, held it at 3200 K for 4.5 ps, cooled it to 1400 K in 9 ps and then to 100 K, and relaxed it. r²SCAN in our DFT code at 500 eV (PAW, Γ point, dipole correction) then relaxed it for up to 12 steps, towards 0.12 eV/Å. Atoms tagged 0 stayed where the potentials put them, and those tagged 2 moved as one body. The undoped stacks' and crystalline oxides' values were calculated beforehand in our DFT code, with the same PAW files. A threshold shift is the vacuum step of a blank, which is the same stack with a layer of HfO₂, less this stack's. The learned potential is poor for open 4f shells, so it melted La in place of Pm, and only the DFT relaxation tells the two apart. There Pm is trivalent, with its 4f electrons held in the core, so their levels are left out of the gap.", "check_against_measurements": "This method missed its check: for six elements, differences between mean shifts were 0.32 V off, where 0.25 was allowed and predicting no change gives 0.44. That supports a large change's direction, and not its size. The other quantities are unchecked. No measured shift was compared for Ac. No measured shift was compared for Pm.", "limits": "There is no silicon channel, gate metal or fixed charge, and the layer was put at the interface by hand. The potentials have no explicit long-range electrostatics. PET-MAD's energies favour large dipoles more than r²SCAN's do, so it probably exaggerates differences between layers. The slab's free faces can set its gap. The melt's height is fixed by an assumed volume for each oxide, which the added thickness mostly repeats.", "note": "This is one small glass. Its step scatters from glass to glass by 0.6 to 1.2 V, depending on the layer, so only the mean of many is a prediction. A state's shares are as our DFT code divides it among the atoms, and another division would give other shares.", "caution": "Some of these results are doubtful; see the notes after them.", "zero_of_the_shifts": "The blank only adds HfO₂ to HfO₂, which should shift nothing, yet its vacuum step lies 0.26 ± 0.05 V from that of the stack with no layer, for an unknown cause. So the zero of these shifts is unsure by about that much, and those from the blank were mostly more negative than the measured ones.", "threshold_shift_of_all_cells_V": {"mean": -0.536, "standard_error": 0.059, "cells": 127, "mean_from_the_stack_with_no_layer": -0.267}, "r2SCAN": {"vacuum_step_hafnia_less_silica_eV": -0.825, "slab_gap_eV": 3.825, "highest_filled_state_shares": {"O": 0.95, "Si": 0.01, "Hf": 0.01, "Ac": 0.03, "Pm": 0.01}, "lowest_empty_state_shares": {"O": 0.41, "Si": 0.0, "Hf": 0.57, "Ac": 0.02, "Pm": 0.0}, "threshold_shift_V": 0.051, "largest_force_left_eV_per_angstrom": 0.049, "dopants": {"Ac": {"effective_coordination_number": 5.44, "oxygen_bond_angstrom": 2.514, "share_of_its_oxygens_on_Si": 0.43, "share_of_its_oxygens_on_Hf": 0.61}, "Pm": {"effective_coordination_number": 5.52, "oxygen_bond_angstrom": 2.41, "share_of_its_oxygens_on_Si": 0.44, "share_of_its_oxygens_on_Hf": 0.44}}, "Si_O_Si_bridges": 42, "oxygens_on_one_Si": 12, "O_O_bonds": 0}, "structure_from_the_learned_potentials": {"cell_angstrom": [10.5, 10.5, 30.0], "elements": "O O O O O O Si O O O O Si O Si O O O O O O Si Si O O O Si O O Si Si O O Si O O O Si Si O O O Si O Si O Si O O O O O Si Si Si O O Si Si O Si O Si O Si O O O Si O O O Si O O O Hf O O O Hf Hf Hf O O O Hf Hf O O O O O O O O O O O Hf O O Hf O Hf O Hf O O Hf Hf O O Hf O O Hf Hf Hf O O O O O Hf Hf Hf O O O O O O Hf O O O Hf Hf O O Hf Hf O O O O O Ac O Ac O Ac O O O Ac O O O Ac Pm Pm Ac O", "tags": "10001101011011010100010001101011110100110100101110011000110110110010001012112222121121221212222111111221211221212112211222212111121221121112221211111111111111111111", "positions_angstrom": [[3.41, 1.562, 11.629], [0.661, 9.747, 8.25], [6.392, 0.08, 5.985], [7.056, 6.276, 7.875], [2.467, 3.826, 12.631], [6.743, 4.326, 9.862], [3.548, 4.322, 8.496], [5.358, 0.125, 12.764], [1.014, 5.761, 5.627], [2.737, 8.068, 8.855], [6.629, 8.45, 13.643], [2.032, 4.522, 5.926], [5.095, 7.908, 9.983], [6.021, 9.276, 9.904], [0.21, 8.219, 6.132], [8.972, 2.187, 9.593], [8.786, 9.761, 6.974], [3.663, 5.585, 9.551], [6.623, 9.384, 8.399], [3.448, 2.837, 9.144], [7.683, 5.137, 8.806], [4.974, 1.111, 11.494], [4.848, 4.446, 7.527], [6.923, 8.059, 6.049], [3.56, 4.6, 5.274], [10.256, 5.887, 9.529], [9.506, 7.937, 16.076], [0.083, 6.417, 8.038], [1.971, 9.498, 9.163], [8.781, 2.547, 7.999], [7.046, 9.213, 11.17], [2.93, 7.271, 11.396], [5.794, 8.332, 15.068], [4.241, 7.864, 14.772], [0.452, 0.403, 5.871], [1.765, 1.381, 13.627], [10.4, 6.648, 6.428], [6.131, 1.59, 6.552], [0.069, 4.327, 9.956], [0.103, 9.557, 17.783], [1.228, 3.154, 5.477], [1.334, 7.902, 11.453], [7.602, 1.926, 7.111], [0.953, 1.858, 6.438], [0.549, 6.83, 10.53], [5.069, 4.354, 5.92], [8.67, 6.006, 9.774], [5.214, 0.159, 10.201], [8.521, 3.504, 11.711], [2.431, 1.623, 7.047], [10.278, 2.245, 7.492], [2.107, 2.302, 12.332], [9.792, 3.094, 10.691], [3.51, 1.493, 8.24], [5.62, 2.829, 5.6], [5.017, 1.381, 7.706], [6.845, 9.791, 12.715], [6.812, 3.77, 11.429], [8.871, 6.285, 5.942], [3.651, 7.188, 9.881], [1.465, 9.346, 10.702], [7.275, 6.494, 6.283], [7.992, 0.276, 13.183], [10.4, 9.33, 16.202], [2.263, 4.556, 7.538], [8.531, 4.134, 7.867], [0.502, 2.32, 11.554], [10.399, 9.663, 6.804], [6.222, 5.468, 5.528], [3.064, 0.186, 9.049], [0.654, 7.949, 12.856], [7.186, 9.444, 6.864], [6.042, 2.322, 11.412], [4.102, 10.252, 24.714], [2.304, 3.727, 18.968], [8.082, 7.178, 17.455], [9.338, 2.605, 22.712], [7.598, 7.812, 24.668], [7.604, 10.254, 24.716], [5.849, 3.853, 24.296], [5.87, 2.34, 20.489], [7.601, 1.194, 23.191], [0.511, 3.83, 20.76], [7.491, 1.269, 21.078], [4.099, 2.559, 24.663], [0.022, 0.006, 19.5], [4.104, 6.439, 23.19], [9.351, 0.075, 22.902], [1.954, 0.958, 19.181], [4.098, 5.002, 24.722], [3.586, 1.671, 16.93], [2.344, 2.599, 22.711], [0.604, 4.999, 24.726], [9.346, 7.853, 22.711], [5.853, 0.076, 22.899], [0.717, 2.464, 16.389], [7.257, 8.833, 18.226], [0.889, 8.905, 20.463], [2.063, 2.481, 20.576], [5.681, 0.852, 18.997], [9.498, 4.041, 18.786], [5.854, 9.104, 24.288], [5.847, 2.602, 22.708], [2.382, 3.366, 16.985], [7.599, 5.004, 24.726], [9.176, 2.832, 20.467], [7.82, 2.727, 16.564], [0.594, 2.557, 24.667], [9.348, 3.854, 24.301], [2.586, 7.768, 20.514], [5.853, 5.323, 22.906], [0.405, 1.354, 21.095], [7.601, 6.442, 23.196], [4.315, 6.461, 20.993], [3.894, 9.208, 19.966], [2.355, 9.101, 24.289], [0.605, 6.436, 23.194], [9.589, 7.688, 20.629], [6.545, 6.155, 18.563], [2.36, 7.848, 22.704], [7.594, 2.561, 24.669], [4.108, 7.81, 24.662], [9.352, 5.327, 22.914], [6.083, 5.503, 20.347], [4.101, 1.19, 23.189], [0.663, 5.233, 19.217], [1.862, 6.138, 14.635], [0.706, 6.453, 21.05], [8.882, 9.469, 20.248], [0.609, 7.807, 24.661], [4.003, 1.676, 20.988], [2.352, 5.321, 22.904], [9.352, 9.106, 24.294], [3.764, 4.639, 16.143], [0.895, 5.014, 17.136], [0.602, 10.248, 24.72], [9.609, 3.746, 16.693], [3.709, 0.243, 18.535], [6.501, 7.193, 15.979], [2.349, 0.073, 22.9], [0.6, 1.189, 23.193], [2.35, 3.853, 24.296], [9.47, 0.039, 15.671], [5.854, 7.852, 22.704], [9.732, 3.955, 14.646], [5.294, 3.879, 19.298], [2.196, 6.702, 18.896], [6.104, 4.438, 16.916], [1.32, 9.111, 15.471], [10.119, 6.295, 14.23], [5.732, 9.863, 15.648], [7.451, 0.418, 17.061], [7.375, 3.883, 20.723], [8.397, 5.406, 16.509], [6.067, 4.692, 12.499], [3.807, 5.601, 13.338], [3.402, 9.4, 17.193], [9.603, 6.754, 18.854], [7.602, 6.81, 21.029], [9.794, 1.661, 13.912], [3.297, 10.429, 15.094], [2.576, 7.111, 16.56], [6.437, 9.262, 20.478], [9.175, 1.437, 18.993]]}, "structure_after_r2SCAN": {"cell_angstrom": [10.5, 10.5, 30.0], "elements": "O O O O O O Si O O O O Si O Si O O O O O O Si Si O O O Si O O Si Si O O Si O O O Si Si O O O Si O Si O Si O O O O O Si Si Si O O Si Si O Si O Si O Si O O O Si O O O Si O O O Hf O O O Hf Hf Hf O O O Hf Hf O O O O O O O O O O O Hf O O Hf O Hf O Hf O O Hf Hf O O Hf O O Hf Hf Hf O O O O O Hf Hf Hf O O O O O O Hf O O O Hf Hf O O Hf Hf O O O O O Ac O Ac O Ac O O O Ac O O O Ac Pm Pm Ac O", "tags": "10001101011011010100010001101011110100110100101110011000110110110010001012112222121121221212222111111221211221212112211222212111121221121112221211111111111111111111", "positions_angstrom": [[3.542, 1.55, 11.5], [0.661, 9.747, 8.25], [6.392, 0.08, 5.985], [7.056, 6.276, 7.875], [2.535, 3.782, 12.448], [6.787, 4.291, 9.868], [3.548, 4.322, 8.496], [5.399, 0.063, 12.739], [1.014, 5.761, 5.627], [2.726, 8.066, 8.822], [6.678, 8.346, 13.551], [2.032, 4.522, 5.926], [5.09, 7.883, 9.94], [6.036, 9.231, 9.895], [0.21, 8.219, 6.132], [9.001, 2.142, 9.565], [8.786, 9.761, 6.974], [3.658, 5.591, 9.535], [6.623, 9.384, 8.399], [3.448, 2.837, 9.144], [7.683, 5.137, 8.806], [5.078, 1.072, 11.463], [4.848, 4.446, 7.527], [6.923, 8.059, 6.049], [3.56, 4.6, 5.274], [10.281, 5.865, 9.529], [9.925, 7.779, 15.909], [0.083, 6.417, 8.038], [1.974, 9.494, 9.157], [8.781, 2.547, 7.999], [7.078, 9.149, 11.13], [2.926, 7.312, 11.376], [5.963, 8.19, 15.036], [4.422, 7.658, 14.808], [0.452, 0.403, 5.871], [1.993, 1.297, 13.509], [10.4, 6.648, 6.428], [6.131, 1.59, 6.552], [0.114, 4.294, 9.89], [0.456, 9.463, 17.575], [1.228, 3.154, 5.477], [1.327, 7.914, 11.456], [7.602, 1.926, 7.111], [0.953, 1.858, 6.438], [0.586, 6.777, 10.546], [5.069, 4.354, 5.92], [8.693, 5.986, 9.774], [5.264, 0.124, 10.168], [8.652, 3.452, 11.664], [2.431, 1.623, 7.047], [10.278, 2.245, 7.492], [2.24, 2.246, 12.222], [9.893, 3.03, 10.632], [3.51, 1.493, 8.24], [5.62, 2.829, 5.6], [5.017, 1.381, 7.706], [6.89, 9.711, 12.682], [6.953, 3.701, 11.429], [8.871, 6.285, 5.942], [3.628, 7.194, 9.871], [1.452, 9.349, 10.678], [7.275, 6.494, 6.283], [8.025, 0.203, 13.14], [10.718, 9.227, 15.996], [2.263, 4.556, 7.538], [8.531, 4.134, 7.867], [0.623, 2.224, 11.414], [10.399, 9.663, 6.804], [6.222, 5.468, 5.528], [3.064, 0.186, 9.049], [0.578, 8.028, 12.809], [7.186, 9.444, 6.864], [6.176, 2.254, 11.39], [4.533, 10.134, 24.517], [2.701, 3.571, 18.732], [8.5, 7.076, 17.301], [9.769, 2.488, 22.516], [8.029, 7.694, 24.472], [8.035, 10.137, 24.52], [6.28, 3.735, 24.1], [6.278, 2.208, 20.267], [8.032, 1.077, 22.995], [0.954, 3.701, 20.572], [7.902, 1.149, 20.89], [4.531, 2.441, 24.467], [0.411, -0.116, 19.302], [4.535, 6.322, 22.994], [9.782, -0.042, 22.706], [2.36, 0.821, 18.993], [4.53, 4.885, 24.525], [3.862, 1.491, 16.654], [2.775, 2.481, 22.514], [1.035, 4.881, 24.529], [9.777, 7.735, 22.514], [6.284, -0.042, 22.702], [0.982, 2.321, 16.263], [7.707, 8.75, 18.036], [1.319, 8.768, 20.23], [2.487, 2.348, 20.36], [6.033, 0.728, 18.793], [9.88, 3.968, 18.647], [6.285, 8.987, 24.092], [6.278, 2.485, 22.512], [2.66, 3.237, 16.735], [8.03, 4.886, 24.529], [9.594, 2.718, 20.273], [8.083, 2.693, 16.469], [1.025, 2.439, 24.47], [9.779, 3.736, 24.104], [3.014, 7.623, 20.274], [6.284, 5.206, 22.71], [0.834, 1.225, 20.905], [8.032, 6.325, 23.0], [4.729, 6.346, 20.807], [4.292, 9.081, 19.75], [2.786, 8.984, 24.092], [1.036, 6.319, 22.997], [10.03, 7.575, 20.432], [6.996, 6.047, 18.407], [2.791, 7.73, 22.508], [8.025, 2.443, 24.472], [4.539, 7.692, 24.465], [9.784, 5.209, 22.717], [6.521, 5.364, 20.158], [4.532, 1.072, 22.992], [1.084, 5.097, 19.02], [1.922, 6.106, 14.432], [1.14, 6.323, 20.855], [9.313, 9.35, 20.092], [1.041, 7.69, 24.464], [4.425, 1.578, 20.827], [2.784, 5.203, 22.707], [9.783, 8.988, 24.097], [3.997, 4.473, 15.792], [1.244, 4.882, 16.948], [1.033, 10.13, 24.523], [9.913, 3.632, 16.542], [4.06, 0.079, 18.289], [6.819, 7.098, 15.872], [2.78, -0.045, 22.703], [1.031, 1.071, 22.997], [2.781, 3.735, 24.1], [9.72, -0.13, 15.476], [6.285, 7.734, 22.508], [9.996, 3.755, 14.506], [5.69, 3.779, 19.131], [2.602, 6.58, 18.651], [6.385, 4.462, 16.637], [1.643, 9.083, 15.264], [10.124, 6.112, 13.999], [5.87, 9.729, 15.584], [7.734, 0.343, 16.857], [7.793, 3.752, 20.547], [8.765, 5.34, 16.267], [6.297, 4.609, 12.551], [3.907, 5.488, 13.301], [3.586, 9.227, 17.04], [10.027, 6.656, 18.659], [8.053, 6.672, 20.852], [9.987, 1.491, 13.743], [3.547, 10.327, 14.986], [2.618, 7.084, 16.318], [6.821, 9.116, 20.272], [9.595, 1.344, 18.806]]}, "notes_on_the_results": {"known_limit": "Where our DFT code holds a lanthanide's 4f shell in the core, it uses pslibrary's PAW files with an added f projector. That projector was set by agreement with VASP, so a repeat in VASP isn't wholly independent. "}, "run_times": ["melt and quench of 2 cells with the learned potential PET-MAD, 64 runs (164 atoms): 2,032 to 6,404 s each on 4 vCPUs (AMD EPYC, Intel Xeon).", "r²SCAN relaxation in our DFT code, 127 runs (164 atoms): 385 to 2,608 s each on 16 vCPUs (AMD EPYC, Intel Xeon).", "HSE06 single point in our DFT code, 4 runs (164 atoms): 927 to 1,540 s each on 16 vCPUs (AMD EPYC)."]}